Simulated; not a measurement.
{"material": "amorphous Zn₆₃In₃₇ oxide", "nominal_atomic_percent": {"In": 16.93, "O": 54.23, "Zn": 28.83}, "how_its_cells_were_made": "The learned potential PET-MAD-S 1.6 cooled 6 melts of about 99 atoms (starting temperature 2900 to 3300 K) at 65 to 73 K/ps, with its pressure corrected to DFT's, to 45% of their starting temperature, and then to 300 K in a few ps. VASP, in r²SCAN+rVV10 without spin, then relaxed each glass's atoms and volume at 0 K. Springs kept the hot anions from pairing. So fast a quench leaves more disorder than a real glass has, and the composition may really crystallise or unmix.", "cell": "Number 5 of 6. One cell's values scatter about the glass's.", "atoms_in_the_cell": {"In": 18, "O": 56, "Zn": 29}, "structure": {"method": "A learned potential's quench, last relaxed in r²SCAN+rVV10 by our DFT code.", "cubic_cell_side_angstrom": 10.912, "positions_angstrom": {"In": [[3.08, 3.28, 0.21], [8.08, 5.29, 8.29], [0.06, 1.81, 9.95], [8.69, 7.8, 10.53], [4.13, 9.31, 3.52], [6.71, 8.77, 1.85], [4.71, 8.91, 10.43], [10.63, 4.69, 0.15], [9.8, 10.63, 1.6], [9.52, 8.06, 3.58], [6.42, 6.44, 5.07], [7.72, 1.29, 3.43], [5.23, 3.86, 7.84], [8.38, 1.16, 7.48], [5.81, 3.76, 2.54], [9.72, 8.94, 6.68], [2.58, 0.08, 0.64], [5.66, 5.72, 10.61]], "O": [[10.42, 1.18, 8.02], [2.96, 8.02, 6.22], [4.21, 6.98, 9.46], [5.31, 7.34, 1.0], [0.11, 9.26, 2.67], [3.62, 1.76, 1.53], [6.91, 9.23, 10.67], [7.15, 6.92, 9.3], [2.58, 10.6, 3.01], [0.17, 8.6, 8.15], [3.77, 4.92, 6.75], [0.55, 0.72, 0.88], [8.33, 6.3, 4.17], [2.15, 1.59, 9.96], [9.66, 6.08, 9.85], [5.22, 9.57, 8.39], [2.88, 7.62, 3.11], [5.14, 5.39, 3.79], [0.37, 10.3, 5.8], [2.59, 8.94, 0.16], [7.61, 3.42, 3.75], [9.48, 2.86, 0.09], [4.44, 0.26, 10.27], [8.54, 7.6, 1.72], [10.1, 3.91, 5.2], [7.1, 4.79, 1.11], [6.03, 7.94, 6.4], [9.32, 6.55, 7.13], [9.66, 9.66, 10.67], [0.46, 3.82, 9.22], [4.62, 2.64, 4.27], [4.31, 4.7, 1.21], [2.73, 10.8, 7.24], [7.42, 1.28, 9.41], [5.94, 8.17, 3.72], [0.06, 7.33, 4.94], [6.66, 2.03, 1.59], [1.4, 1.85, 4.0], [1.48, 2.89, 6.8], [6.6, 4.18, 9.43], [8.59, 9.24, 5.01], [7.95, 10.36, 2.53], [6.69, 4.87, 6.55], [8.17, 9.92, 7.84], [4.98, 1.8, 7.53], [2.04, 5.06, 4.21], [3.73, 3.92, 9.31], [1.79, 6.18, 8.49], [1.31, 3.65, 1.24], [9.73, 1.57, 2.9], [5.05, 10.45, 5.12], [8.67, 3.34, 7.51], [1.27, 6.44, 0.84], [4.97, 9.99, 1.72], [7.39, 1.42, 5.61], [10.15, 5.03, 2.25]], "Zn": [[3.83, 4.41, 4.9], [5.78, 0.46, 8.83], [1.96, 7.04, 4.8], [4.23, 6.41, 2.34], [5.33, 1.41, 5.64], [9.86, 5.8, 5.42], [8.27, 5.7, 2.28], [1.54, 8.23, 1.72], [3.33, 1.13, 8.55], [10.9, 6.68, 8.34], [10.57, 3.29, 7.44], [6.72, 9.37, 5.17], [4.29, 9.48, 6.7], [6.76, 8.4, 8.11], [0.61, 2.14, 2.24], [3.53, 6.71, 7.59], [1.31, 5.27, 2.44], [1.62, 9.19, 7.12], [8.18, 10.5, 9.85], [7.58, 2.99, 10.84], [2.37, 6.9, 10.23], [3.23, 1.57, 3.44], [2.16, 4.24, 8.17], [0.96, 10.6, 4.04], [5.36, 0.83, 1.01], [9.57, 3.54, 3.31], [1.13, 3.5, 4.99], [7.89, 3.53, 5.67], [1.1, 0.95, 6.73]]}}, "density": {"method": "The volume that VASP's r²SCAN+rVV10 gave after the learned potential's quench.", "known_error": "It was 4% from the measured density (root mean square) in 45 oxide glasses and dense films.", "g_per_cm3": 6.21}, "thermal_conductivity": {"method": "Calculated by the harmonic theory of Allen and Feldman, in r²SCAN+rVV10 without spin, by our plane-wave PAW DFT code. That relaxed the cell's atoms again at its volume, to 0.003 eV/Å, and found its force constants by perturbation theory, at 500 eV and Γ. They were interpolated to 4×4×4 wavevectors, with the long-ranged forces of the Born charges. A mode's diffusivity sums its couplings to the others by the heat flux, and we gave that sum's delta function a Gaussian's standard deviation of 0.93 meV, which is four spacings of the lower half of the modes. The modes have Bose–Einstein statistics, and the structure is frozen at every temperature. Anharmonicity, the long free paths of sound waves, any electrons' heat and a film's interfaces are left out.", "known_error": "It usually reads low, and it failed its check on films. For about 55 bulk oxide glasses at room temperature, it gave a median 0.8 of the measured value, and 0.65 to 1.1 for eight in ten. About a quarter of those were measured as diffusivities, which we multiplied by our own heat capacities. For 19 oxide and nitride films the median was 0.8 too, but that range was 0.5 to 1.6, and it predicted the changes between one laboratory's films no better than assuming none. In–Zn and In–Ga–Zn oxides read 0.45 to 0.75, and no oxide of Hf or Zr could be checked. Other temperatures are nearly unchecked, and the cold values can be much lower still, as Si₃N₄'s was at 100 K.", "at_300_k_w_per_m_k": 0.779, "along_x_y_and_z_at_300_k_w_per_m_k": [0.774, 0.784, 0.779], "by_temperature_w_per_m_k": {"100 K": 0.454, "150 K": 0.587, "200 K": 0.677, "250 K": 0.738, "300 K": 0.779, "400 K": 0.827, "500 K": 0.853, "600 K": 0.868}}, "dielectric_response": {"method": "Perturbation theory in r²SCAN+rVV10 by our DFT code, on a shifted 2×2×2 mesh, with the ions' part from the harmonic modes at Γ. One soft mode can dominate that part in a cell.", "known_error": "These weren't themselves checked against measurements. In 356 oxide cells both constants were a median 2% above those of a method in VASP, whose static constant erred by about 25% against measured oxides. That one was 1.6 to 1.8 times too high for five of nine films with much La or Zr, and only 0.4 to 0.6 of the four highest measured constants, those of Nb₂O₅, SrTa₂O₆, LaLuO₃ and a bismuth borate.", "electronic_dielectric_constant": 4.53, "static_dielectric_constant": 14.3, "mean_born_charges_e": {"In": 3.21, "O": -2.12, "Zn": 2.1}}, "run_times": ["r²SCAN+rVV10 relaxation, perturbation theory with a field and Allen–Feldman sums in our DFT code (103 atoms): 773 s on 16 vCPUs (AMD EPYC)."]}